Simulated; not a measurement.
{"formula": "LaScMgIn", "space_group": "F-43m", "property": "optical response and colour of a metal", "method": {"name": "r²SCAN", "program": "dft", "known_error": "In our tests on 21 metals, its reflectance near 633 nm missed the measured one by 4 percentage points in the median, but by 19 to 28 in copper, TiN and AuAl₂, and in an earlier test by 38 in VN."}, "notes": ["The spectrum is that of independent particles, without local fields or spin–orbit coupling. The free electrons' damping isn't calculated, but taken as 0.1 eV. The transitions between bands are smeared by 0.1 eV, and their lifetimes, which would smooth peaks and dips, are left out.", "A reflectance is a flat surface's at normal incidence, and the colour is that of its mirror reflection in daylight. They and ε are means over polarisations. The film is free-standing and has that mean ε, and the sunlight is AM1.5G. The sphere is far smaller than the wavelength, and a value for a range is a mean over photon energy. The dip is the lowest clear local minimum from 390 to 750 nm, and its place is only rough.", "r²SCAN misplaces the f levels of La, so the transitions from or to them are unreliable.", "The lowest plasmon is taken as the first energy at which ε₁ rises through zero with an ε₂ under 2, or under 5 if that zero is sharp. The strongest peak of energy loss can lie far higher. Over 8 eV ε₁ often grazes zero, so the plasmon can be many eV wide, and another zero could have counted. Its energy hasn't been tested against measurement."], "structure": {"cell": {"a": 7.526}, "sites": [["La", "4a", 0, 0, 0], ["Sc", "4b", 0.5, 0.5, 0.5], ["Mg", "4c", 0.25, 0.25, 0.25], ["In", "4d", 0.75, 0.75, 0.75]], "relaxed_in": "r²SCAN", "starting_structure": "a calculated one from the Alexandria database"}, "values": {"unscreened_plasma_energy_of_free_electrons_eV": 2.51, "lowest_plasmon_eV": 11.61, "interband_onset_eV": null, "reflectance_percent": {"450 nm": 55, "550 nm": 53, "633 nm": 58, "650 nm": 58}, "permittivity_at_633_nm": {"ε1": -1.8, "ε2": 24}, "dip_in_reflectance": {"wavelength_nm": 520, "reflectance_percent": 51}, "interband_ε2": {"0.5 eV": 9.0, "0.75 eV": 44, "1 eV": 37, "1.25 eV": 26, "1.5 eV": 26, "2 eV": 23, "3 eV": 15, "5 eV": 5.3}, "plasmonic_quality_−ε1/ε2_at_633_nm": 0.07, "colour_CIELAB": {"L*": 79, "a*": 5, "b*": 0, "C*": 5}, "sunlight_absorbed_by_an_opaque_piece_percent": 44, "daylight_through_a_10_nm_film_percent": 24, "absorption_of_a_small_sphere_in_water_um2_per_um3": {"400 to 700 nm": 15, "700 to 1350 nm": 4.4}, "mean_interband_ε2_from_800_to_2500_nm": 30}, "ground_state": {"method": "r²SCAN", "program": "dft", "energy_above_hull_meV_per_atom": 69, "magnetic_order": "none"}, "notes_on_the_results": {"notes": ["The mean ε₁ first rises through zero at 0.37 eV, but with an ε₂ of 19 that is too damped to count as a plasmon. The lowest zero that is sharp, or has little loss, is the plasmon at 11.61 eV.", "Up to 8 eV, the mean ε₂ of the transitions between bands has local peaks of 44 at 0.8 eV and 11 at 5.3 eV. It is already over 1 at 0.3 eV, the lowest energy that is looked at, so no onset is given. A clear window, in which it stays under 1 just above the plasmon, is looked for only where the plasmon lies under 5 eV.", "Between 0.5 and 5 eV, a small sphere of it in water absorbs with its most prominent peak at 4.18 eV, where its cross-section for each volume is 105 μm² per μm³ and ε is −2.9 + 4.2i. The sphere's plasmon needs ε₁ near −3.5 and a small ε₂."]}, "run_times": {"this_property": ["r²SCAN single point with independent-particle optics (4 atoms, 8×8×8 k-mesh, 71 bands, k·p interpolation between the k-points): 28 s on 4 vCPUs (AMD EPYC)."]}}